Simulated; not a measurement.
{"material": "amorphous Ge₂₂Se₄₀Te₃₈", "family": "selector and phase-change alloys", "design": {"base": "Ge", "second": "Se", "second_percent": 40, "third": "Te", "third_percent": 38, "fourth": null, "fourth_percent": 0}, "nominal_atomic_percent": {"Ge": 22.0, "Se": 40.0, "Te": 38.0}, "method": "One cell of this glass, which learned potentials quenched from the melt and DFT then relaxed. One cell's values scatter about the glass's. The melts were cooled under a load, which was chosen to bring six trial glasses near their measured densities. So fast a quench leaves more disorder than a real glass has, and the composition may really crystallise or unmix. VASP then calculated the cells in r²SCAN+rVV10 at one k-point, without spin. A cell counts as relaxed if no force is over 0.15 eV/Å. A learned potential proposes how the ions follow a strain or a field, and directions in which it slides are pinned. That can leave one cell's modulus a fifth too high. The moduli are Voigt's averages, an upper bound. Neighbours are counted within 0.4 Å of the sum of their covalent radii but not across four-membered rings, and their means are over the atoms. The mean bond length averages each kind of bond's median. The formation energy is from the elements' crystals and molecules, whose runs had their own cutoff and k-meshes, with no correction. The electrons' responses are plain r²SCAN's. The spectrum is of independent electrons on a finer mesh, with the empty bands raised by HSE06's shift. Tauc's line is fitted where α is 100,000 to 400,000 per cm. The index is at 1550 nm, from that spectrum alone. The index leaves out the defects' absorption, below the Tauc gap or under 0.25 eV in r²SCAN. A nearly gapless cell's index can be a fifth from the others'.", "check_against_measurements": {"summary": "Against measurements on chalcogenide films and glasses, this method's mean error, and its root-mean-square error in a change, were: density 3% low and 4% (32 cases, and 1 with no value); Young's modulus 14% low and 20% (32 cases); index 7% high and 11% (18 cases); dielectric constant κ 4% high and 24% (8 cases, and 2 with no value); Tauc gap 22% low and 29% (27 cases). Over amorphous materials of all sorts, they were 1% high and 2% for 50 bond lengths, and 1% high and 13% for 53 coordination numbers. Between like materials the Tauc gap did no better than predicting no change. There were too few cases to judge dielectric constant κ. No formation energy or thermal conductivity was compared.", "properties": {"density": {"bar": "met", "least_change_taken_as_resolved": "10%"}, "Young's modulus": {"bar": "missed, with an error in a change of 20%, against a bar of 13% and 44% for predicting no change", "least_change_taken_as_resolved": "22%"}, "refractive index": {"bar": "missed, with an error in a change of 11%, against a bar of 3.5% and 22% for predicting no change", "least_change_taken_as_resolved": "13%"}, "mean bond length": {"bar": "missed, with an error in a change of 2.7% among films, against a bar of 2% and 22% for predicting no change", "least_change_taken_as_resolved": "4%"}, "mean coordination number": {"bar": "missed, with an error in a change of 13% (15% among films), against a bar of 10% and 69% for predicting no change", "least_change_taken_as_resolved": "17%"}}, "failed": {"Tauc gap, between like materials": "an error in a change of 29%, against a bar of 9% and 24% for predicting no change"}}, "atoms_in_the_cell": {"Ge": 22, "Se": 40, "Te": 38}, "density_g_per_cm3": 4.896, "youngs_modulus_gpa": 18.149, "mean_coordination": 2.5, "mean_bond_length_angstrom": 2.537, "formation_energy_ev_per_atom": -0.069, "bulk_modulus_gpa": 13.653, "shear_modulus_gpa": 7.098, "failures": [], "structure_from_the_learned_potential": {"cubic_cell_side_angstrom": 14.847, "positions_angstrom": {"Ge": [[12.366, 6.038, 9.987], [5.159, 8.558, 8.842], [3.937, 10.291, 3.201], [6.398, 9.525, 5.659], [9.035, 0.052, 4.882], [8.238, 3.312, 7.096], [2.339, 0.828, 9.211], [13.572, 9.322, 9.233], [10.93, 8.608, 11.724], [0.383, 9.397, 3.038], [5.291, 1.502, 9.527], [14.502, 2.202, 4.784], [12.868, 11.995, 2.519], [2.706, 1.402, 2.844], [13.14, 4.83, 2.822], [9.97, 2.266, 3.677], [12.36, 14.062, 5.475], [0.08, 12.882, 9.514], [14.369, 0.909, 11.42], [13.284, 10.577, 5.857], [4.58, 14.143, 1.603], [5.721, 5.257, 9.085]], "Se": [[2.768, 0.519, 0.624], [13.794, 2.589, 2.551], [10.406, 7.378, 9.787], [12.704, 13.404, 9.088], [12.812, 1.405, 6.246], [4.549, 0.218, 3.769], [3.784, 0.558, 11.094], [9.175, 10.084, 12.365], [1.86, 13.675, 8.087], [9.974, 3.823, 5.61], [5.15, 8.095, 13.499], [3.355, 5.668, 8.965], [14.234, 7.06, 8.903], [6.358, 3.424, 10.517], [1.283, 0.534, 4.548], [6.448, 4.883, 6.86], [10.274, 13.509, 6.45], [2.534, 8.444, 2.64], [6.145, 9.389, 3.326], [14.644, 5.94, 1.342], [6.842, 7.193, 9.847], [3.766, 2.115, 7.804], [0.604, 13.662, 11.727], [14.223, 12.713, 6.061], [2.72, 3.741, 2.46], [12.356, 14.253, 3.101], [5.686, 10.839, 9.151], [6.982, 14.815, 8.785], [7.526, 13.336, 3.752], [0.255, 9.141, 5.414], [8.648, 9.429, 6.315], [4.84, 8.001, 6.549], [0.486, 4.148, 5.817], [11.898, 9.866, 7.634], [11.706, 10.621, 4.111], [3.171, 7.855, 9.946], [0.317, 2.052, 9.474], [0.72, 10.589, 9.062], [12.91, 9.902, 11.452], [0.387, 11.706, 2.423]], "Te": [[13.52, 8.232, 1.392], [10.779, 2.761, 12.548], [3.187, 10.895, 11.557], [11.969, 3.827, 8.731], [13.289, 5.689, 5.243], [1.681, 10.208, 13.739], [10.879, 1.801, 0.247], [9.142, 6.928, 5.811], [4.077, 4.508, 4.481], [7.359, 2.524, 2.975], [5.611, 11.925, 6.481], [0.116, 2.387, 13.432], [11.763, 0.494, 10.891], [13.115, 5.608, 12.507], [11.037, 6.993, 13.749], [5.547, 3.727, 14.45], [11.667, 11.11, 0.392], [7.229, 7.544, 14.812], [0.531, 7.89, 12.687], [7.117, 14.838, 0.824], [4.0, 11.677, 0.997], [2.323, 5.936, 13.605], [1.484, 4.201, 11.648], [11.544, 13.32, 13.006], [6.526, 1.427, 13.277], [3.137, 11.565, 5.35], [10.654, 5.121, 2.076], [7.933, 5.077, 13.794], [7.801, 12.272, 14.724], [9.473, 12.126, 10.756], [13.055, 0.095, 14.731], [7.129, 13.364, 11.529], [6.993, 1.093, 6.341], [5.841, 10.296, 12.193], [9.274, 3.476, 9.52], [10.873, 7.453, 3.64], [9.316, 11.955, 2.17], [6.469, 5.11, 3.284]]}}, "structure_relaxed_by_dft": {"cubic_cell_side_angstrom": 14.824, "positions_angstrom": {"Ge": [[12.524, 6.022, 9.916], [5.298, 8.546, 8.665], [3.876, 10.221, 3.243], [6.513, 9.595, 5.55], [9.083, 14.681, 4.708], [8.393, 3.284, 7.14], [2.443, 0.841, 9.144], [13.704, 9.299, 9.194], [11.021, 8.609, 11.665], [0.347, 9.361, 2.856], [5.414, 1.564, 9.531], [14.313, 2.24, 4.958], [12.781, 11.915, 2.479], [2.646, 1.464, 3.119], [13.097, 4.804, 2.815], [9.837, 2.675, 3.602], [12.297, 13.931, 5.422], [0.198, 12.833, 9.459], [14.414, 0.892, 11.334], [13.385, 10.546, 5.804], [4.597, 14.184, 1.873], [5.854, 5.226, 9.086]], "Se": [[2.755, 0.565, 0.887], [13.669, 2.513, 2.681], [10.588, 7.386, 9.689], [12.821, 13.383, 9.008], [12.509, 1.335, 6.221], [4.485, 0.265, 4.06], [3.846, 0.632, 11.073], [9.152, 9.917, 12.294], [2.023, 13.609, 8.078], [10.024, 4.104, 5.639], [4.755, 7.912, 12.674], [3.488, 5.645, 8.795], [14.421, 7.049, 8.878], [6.449, 3.466, 10.608], [1.224, 0.654, 4.854], [6.44, 4.638, 6.88], [10.234, 13.226, 6.339], [2.506, 8.432, 2.431], [6.109, 9.362, 3.234], [14.527, 5.888, 1.253], [7.003, 7.2, 9.688], [3.905, 2.162, 7.772], [0.668, 13.605, 11.687], [14.28, 12.704, 5.91], [2.522, 3.785, 2.607], [12.257, 14.173, 3.049], [5.693, 10.845, 9.028], [7.12, 0.025, 8.821], [7.325, 13.158, 3.798], [0.427, 9.16, 5.271], [8.754, 9.543, 6.182], [5.104, 7.906, 6.394], [0.268, 4.222, 5.952], [12.027, 9.777, 7.579], [11.768, 10.439, 4.086], [3.265, 7.822, 9.682], [0.367, 1.999, 9.339], [0.879, 10.553, 9.058], [12.972, 9.929, 11.377], [0.313, 11.676, 2.255]], "Te": [[13.361, 8.175, 1.309], [10.41, 2.376, 12.61], [3.476, 11.753, 12.063], [12.131, 3.796, 8.656], [13.13, 5.853, 5.186], [1.895, 10.278, 13.772], [11.232, 1.848, 0.355], [9.03, 6.952, 5.883], [3.765, 4.899, 4.498], [7.157, 2.765, 3.217], [5.581, 11.919, 6.403], [0.242, 2.391, 13.318], [11.782, 0.385, 10.922], [13.189, 5.6, 12.441], [11.05, 6.934, 13.638], [5.131, 3.463, 14.561], [11.461, 11.004, 0.439], [6.139, 7.439, 14.785], [0.672, 8.062, 12.699], [7.152, 0.042, 1.048], [3.932, 11.762, 1.143], [2.389, 5.945, 13.477], [1.495, 4.227, 11.486], [11.579, 13.228, 13.087], [6.391, 1.291, 13.425], [3.022, 11.112, 5.563], [10.574, 4.988, 2.023], [7.36, 5.111, 14.076], [7.809, 12.389, 14.71], [9.495, 12.097, 10.874], [13.296, 0.029, 14.665], [7.15, 13.36, 11.62], [7.198, 1.058, 6.353], [5.802, 10.213, 11.956], [9.491, 3.533, 9.521], [10.727, 7.36, 3.678], [9.113, 11.705, 2.275], [6.153, 5.361, 3.246]]}}, "run_times": ["melt and quench on a learned NEP in LAMMPS, and an anneal on PET-MAD-S 1.6, 6 runs (100 atoms): 966 to 1,017 s each on 4 vCPUs (AMD EPYC).", "r²SCAN+rVV10 relaxation in VASP, 6 runs (100 atoms): 871 to 1,940 s each on 16 vCPUs (AMD EPYC, Intel Xeon).", "r²SCAN response to a field in VASP, 3 runs (100 atoms): 2,107 to 3,896 s each on 16 vCPUs (AMD EPYC).", "r²SCAN+rVV10 force constants in VASP, 3 runs (100 atoms): 523 to 1,070 s each on 16 vCPUs (AMD EPYC).", "r²SCAN+rVV10 elastic constants in VASP, 6 runs (100 atoms): 770 to 1,974 s each on 16 vCPUs (AMD EPYC, Intel Xeon).", "HSE06 levels in VASP, 4 runs (100 atoms): 160 to 457 s each on 16 vCPUs (AMD EPYC, Intel Xeon).", "r²SCAN optical spectrum in VASP, 4 runs (100 atoms): 607 to 974 s each on 16 vCPUs (AMD EPYC, Intel Xeon).", "r²SCAN response to a field in VASP, with no result: 5,461 s on 16 vCPUs (AMD EPYC)."]}